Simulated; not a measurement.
{"formula": "Sc4HfSb5", "space_group": "Immm", "property": "plasma frequency and Fermi velocity", "method": {"name": "r²SCAN+rVV10", "program": "The DFT code and BoltzTraP2 26.3.1", "known_error": "In our tests on 28 metals, its plasma frequencies missed the measured ones by 13% in the median and were mostly too high, most of all in the magnets Fe and FeSn, at 1.7 and 2.6 times the measured."}, "notes": ["BoltzTraP2 interpolated the bands from 410 irreducible k-points. The sums over the Fermi surface are at 300 K, without spin–orbit coupling. The plasma frequency is Drude's, unscreened. All electrons are taken to have one mean free path λ, which isn't calculated. Correlations that make electrons heavier are left out."], "values": {"plasma_frequency_eV": 3.1, "rms_fermi_velocity_1e5_m_per_s": 6.13, "resistivity_times_mean_free_path_1e-16_ohm_m2": 32.4, "lowest_plasma_frequency_eV": 2.56, "highest_plasma_frequency_eV": 3.44, "resistivity_times_mean_free_path_along_best_axis_1e-16_ohm_m2": 27.2, "resistivity_times_mean_free_path_along_worst_axis_1e-16_ohm_m2": 46.7}, "structure": {"cell": {"a": 4.121, "b": 5.83, "c": 20.666}, "sites": [["Sc", "4i", 0, 0, 0.1997], ["Sc", "4i", 0, 0, 0.3994], ["Hf", "2a", 0, 0, 0], ["Sb", "2d", 0.5, 0, 0.5], ["Sb", "4j", 0.5, 0, 0.099], ["Sb", "4j", 0.5, 0, 0.2999]], "relaxed_in": "r²SCAN+rVV10", "starting_structure": "a calculated one from the Alexandria database"}, "ground_state": {"method": "r²SCAN+rVV10", "program": "dft", "energy_above_hull_meV_per_atom": 19, "magnetic_order": "none"}, "notes_on_the_results": {"notes": ["The plasma frequency is 3.44 eV along b, 3.25 along a and 2.56 along c, with a root mean square of 3.10. On their own k-mesh, these sums have 0.24 states per eV and atom at the Fermi level.", "The resistivity times λ is 27.2 × 10⁻¹⁶ Ω m² along b, 29.1 along a and 46.7 along c, with a harmonic mean of 32.4."]}, "run_times": {"this_property": ["r²SCAN+rVV10 single point with band energies, 5 runs (10 atoms, 240 k-points): from 7 s (bands at 65 k-points) to 21 s (bands at 320 k-points) on 16 vCPUs (AMD EPYC), summing to 74 s.", "BoltzTraP2, band interpolation and Boltzmann transport, 3 runs (10 atoms, 7 bands): from 5 s (65 irreducible k-points) to 5 s (410 irreducible k-points) on 4 vCPUs (AMD EPYC), summing to 15 s.", "Together these used 21 vCPU-minutes."]}}